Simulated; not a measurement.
{"formula": "CsMgSbCl6", "space_group": "P312", "property": "effective masses", "method": {"name": "r²SCAN+rVV10 without spin–orbit coupling or phonons, as the bare bands' conductivity masses, averaged over each edge's carriers at 300 K", "program": "The DFT code and BoltzTraP2 26.3.1", "known_error": "We have no test on bands as narrow as its holes', whose masses depend strongly on the functional, and whose real carriers often hop as small polarons, while in our tests the electrons' masses of 12 semiconductors were 8% off HSE06's."}, "notes": ["A carrier's mass is the harmonic mean over directions.", "The distance to the next band is the least at one k-point, among the states within 0.1 eV of the edge.", "A density-of-states mass gives the effective density of states at 300 K, and can lie under the conductivity mass where a band isn't parabolic.", "Spin–orbit coupling on its heavy atoms can change the masses markedly.", "Coordinates of k are in the reciprocal axes of the conventional cell.", "The remaining notes are on the crystal's structure and ground state.", "The gap of a halide in r²SCAN+rVV10 is typically 25 to 35% too narrow, by our tests.", "With spin–orbit coupling a gap in r²SCAN+rVV10 is usually too narrow, so it needn't be nearer the real one than the gap without."], "values": {"electron_mass_mₑ": 2.1, "electron_masses_by_direction_mₑ": {"in the ab plane": 1.7, "along c": 4.0}, "electron_density_of_states_mass_mₑ": 2.1, "effective_density_of_conduction_states_at_300_K_per_cm3": 7.7e+19, "conduction_bottom_at": "A", "distance_to_the_next_conduction_band_eV": 0.15, "hole_mass_mₑ": 28, "hole_masses_by_direction_mₑ": {"in the ab plane": 24, "along c": 38}, "hole_density_of_states_mass_mₑ": 25, "effective_density_of_valence_states_at_300_K_per_cm3": 3.1e+21, "valence_top_at": "near k = (0.67, −0.33, 0.44)", "distance_to_the_next_valence_band_eV": 1.29}, "structure": {"cell": {"a": 6.698, "c": 7.69}, "sites": [["Cs", "1a", 0, 0, 0], ["Mg", "1d", "1/3", "2/3", 0.5], ["Sb", "1f", "2/3", "1/3", 0.5], ["Cl", "6l", 0.0174, 0.3783, 0.6918]], "relaxed_in": "r²SCAN+rVV10", "starting_structure": "a calculated one from the Alexandria database"}, "ground_state": {"method": "r²SCAN+rVV10", "program": "dft", "energy_above_hull_meV_per_atom": 56, "magnetic_order": "none"}, "run_times": {"this_property": ["r²SCAN+rVV10 single point with band energies, 3 runs (9 atoms, 48 k-points): from 6 s (bands at 1 k-point) to 17 s (bands at 33 k-points) on 4 vCPUs, summing to 31 s.", "r²SCAN+rVV10 single point with band energies, 3 runs (9 atoms, 48 k-points): from 20 s (bands at 177 k-points) to 23 s (bands at 320 k-points) on 16 vCPUs (Intel Xeon), summing to 64 s.", "BoltzTraP2, band interpolation and Boltzmann transport (9 atoms, 4 bands, 186 irreducible k-points): 3 s on 4 vCPUs (AMD EPYC).", "Together these used 19 vCPU-minutes."]}}